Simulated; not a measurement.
{"material": "amorphous Zr₀.₈Ba₀.₂O₁.₈ on GaN", "family": "amorphous insulators on GaN and silicon carbide", "design": {"channel": "GaN", "host": "Zr", "guest": "Ba", "share": 0.2, "nitrogen": 0}, "what": "one periodic stack of amorphous Zr₀.₈Ba₀.₂O₁.₈ and GaN(0001), with two interfaces", "formula": "Ba7Ga120Zr28H18N120O72", "method": "Quenched from the melt with the learned potential PET-MAD, and partly relaxed in r²SCAN with the channel's inner planes held. The barriers use this stack's line-up, HSE06 edges for the channel, and dielectric-dependent PBE0 edges for the vibrating glass. The channel is two mirrored halves, whose backs are capped with hydrogen and face each other across a gap.", "check_against_measurements": {"summary": "Barriers for holes were compared with 18 photoemission values from three groups, mostly of simple oxides on GaN. A change of insulator within one group's values was 0.63 eV off, against 1.03 eV for predicting no change, but among the metal oxides alone it was hardly better than predicting no change. Barriers for electrons failed the same check (1.6 eV off, no better than no change), and oxynitrides, the interface's own dipole and the other properties are unchecked.", "properties": {"barrier for holes": {"bar": "missed, with an error in a change of 0.63 eV, where 0.5 was allowed and predicting no change gives 1.03", "least_change_taken_as_resolved": "0.65 eV"}}, "failed": {"barrier for electrons": "an error in a change of 1.63 eV, against a bar of 0.50 and 1.60 for predicting no change"}}, "known_limit": "Against 12 measured cases on GaN and SiC, ten of this method's conduction edges were within about 0.8 eV, as often high as low. MgO's was about 3 eV too low, and that of an oxide of Al and Ti 1.5 eV too high. So a change in the barrier for electrons between insulators was no better than predicting none.", "caveats": ["By our own rule, a cell is partly crystallised if its cations' strongest Bragg peak is over half a perfect crystal's. Glassy ones have 0.15 to 0.4 of it, and some lie between.", "The hybrid's gaps of these glasses can miss those of real films by about 2 eV either way. Silica's is 9.9 eV against a measured 8.9 (Afanas'ev and Stesmans, 2000), and MgO's barriers on GaN are 2.3 eV for holes and 0.1 for electrons, against a measured 1.2 and 2.8 (Supardan and colleagues, 2019)."], "against_photoemission": "This very pair wasn't compared. In the check's ZrO₂ on GaN, the insulator's conduction edge over the channel's valence edge is 0.32 eV below one group's measured value, and the barrier for holes is 0.75 eV above one group's measured value. This design may miss by another amount.", "quench_ps": 13.8, "partly_crystallised": false, "strongest_bragg_peak_of_the_cations": 0.239, "barriers_ev": {"electrons": 1.739, "holes": 1.081}, "r2scan_gap_at_one_k_point_ev": 2.387, "largest_force_left_ev_angstrom": 0.075, "structure_from_learned_potential": {"lattice_angstrom": [[9.567, 5.524, 0.0], [-9.567, 5.524, 0.0], [0.0, 0.0, 45.242]], "sites_fractional": [["Ga", 0.0023, 0.4986, 0.6205], ["Ga", 0.1653, 0.8299, 0.6203], ["Ga", 0.9978, 0.9996, 0.6218], ["Ga", 0.1646, 0.3333, 0.6107], ["Ga", 0.3385, 0.6719, 0.6183], ["Ga", 0.3349, 0.1674, 0.6196], ["Ga", 0.4969, 0.4981, 0.6204], ["Ga", 0.6645, 0.8345, 0.6207], ["Ga", 0.4987, 0.0022, 0.6216], ["Ga", 0.6639, 0.3335, 0.6242], ["Ga", 0.8312, 0.6654, 0.6233], ["Ga", 0.83, 0.1666, 0.6197], ["N", 0.1672, 0.6641, 0.6053], ["N", 0.33, 0.9981, 0.6061], ["N", 0.1652, 0.1652, 0.6061], ["N", 0.3328, 0.5009, 0.6052], ["N", 0.5025, 0.8391, 0.6054], ["N", 0.5017, 0.3345, 0.6061], ["N", 0.665, 0.667, 0.6071], ["N", 0.8328, 0.0003, 0.6062], ["N", 0.6651, 0.1703, 0.6069], ["N", 0.8331, 0.4986, 0.6084], ["N", 0.9971, 0.8324, 0.6076], ["N", 0.9968, 0.3313, 0.6047], ["Ga", 0.1665, 0.6664, 0.5626], ["Ga", 0.3331, 0.999, 0.5631], ["Ga", 0.1664, 0.1637, 0.5619], ["Ga", 0.3358, 0.5023, 0.5615], ["Ga", 0.5013, 0.8353, 0.5626], ["Ga", 0.5014, 0.3336, 0.5632], ["Ga", 0.6674, 0.6674, 0.5636], ["Ga", 0.8332, 0.9998, 0.5631], ["Ga", 0.6656, 0.1675, 0.5636], ["Ga", 0.8323, 0.4995, 0.5642], ["Ga", 0.9991, 0.8325, 0.5638], ["Ga", 0.9972, 0.3332, 0.5614], ["N", 0.0, 0.5, 0.5486], ["N", 0.1667, 0.8333, 0.5486], ["N", 0.0, 0.0, 0.5486], ["N", 0.1667, 0.3333, 0.5486], ["N", 0.3333, 0.6667, 0.5486], ["N", 0.3333, 0.1667, 0.5486], ["N", 0.5, 0.5, 0.5486], ["N", 0.6667, 0.8333, 0.5486], ["N", 0.5, 0.0, 0.5486], ["N", 0.6667, 0.3333, 0.5486], ["N", 0.8333, 0.6667, 0.5486], ["N", 0.8333, 0.1667, 0.5486], ["Ga", 0.0, 0.5, 0.5054], ["Ga", 0.1667, 0.8333, 0.5054], ["Ga", 0.0, 0.0, 0.5054], ["Ga", 0.1667, 0.3333, 0.5054], ["Ga", 0.3333, 0.6667, 0.5054], ["Ga", 0.3333, 0.1667, 0.5054], ["Ga", 0.5, 0.5, 0.5054], ["Ga", 0.6667, 0.8333, 0.5054], ["Ga", 0.5, 0.0, 0.5054], ["Ga", 0.6667, 0.3333, 0.5054], ["Ga", 0.8333, 0.6667, 0.5054], ["Ga", 0.8333, 0.1667, 0.5054], ["N", 0.1667, 0.6667, 0.4912], ["N", 0.3333, 1.0, 0.4912], ["N", 0.1667, 0.1667, 0.4912], ["N", 0.3333, 0.5, 0.4912], ["N", 0.5, 0.8333, 0.4912], ["N", 0.5, 0.3333, 0.4912], ["N", 0.6667, 0.6667, 0.4912], ["N", 0.8333, 1.0, 0.4912], ["N", 0.6667, 0.1667, 0.4912], ["N", 0.8333, 0.5, 0.4912], ["N", 0.0, 0.8333, 0.4912], ["N", 1.0, 0.3333, 0.4912], ["Ga", 0.1667, 0.6667, 0.4479], ["Ga", 0.3333, 1.0, 0.4479], ["Ga", 0.1667, 0.1667, 0.4479], ["Ga", 0.3333, 0.5, 0.4479], ["Ga", 0.5, 0.8333, 0.4479], ["Ga", 0.5, 0.3333, 0.4479], ["Ga", 0.6667, 0.6667, 0.4479], ["Ga", 0.8333, 1.0, 0.4479], ["Ga", 0.6667, 0.1667, 0.4479], ["Ga", 0.8333, 0.5, 0.4479], ["Ga", 0.0, 0.8333, 0.4479], ["Ga", 1.0, 0.3333, 0.4479], ["N", 0.0, 0.5, 0.4338], ["N", 0.1667, 0.8333, 0.4338], ["N", 0.0, 0.0, 0.4338], ["N", 0.1667, 0.3333, 0.4338], ["N", 0.3333, 0.6667, 0.4338], ["N", 0.3333, 0.1667, 0.4338], ["N", 0.5, 0.5, 0.4338], ["N", 0.6667, 0.8333, 0.4338], ["N", 0.5, 0.0, 0.4338], ["N", 0.6667, 0.3333, 0.4338], ["N", 0.8333, 0.6667, 0.4338], ["N", 0.8333, 0.1667, 0.4338], ["Ga", 0.0, 0.5, 0.3905], ["Ga", 0.1667, 0.8333, 0.3905], ["Ga", 0.0, 0.0, 0.3905], ["Ga", 0.1667, 0.3333, 0.3905], ["Ga", 0.3333, 0.6667, 0.3905], ["Ga", 0.3333, 0.1667, 0.3905], ["Ga", 0.5, 0.5, 0.3905], ["Ga", 0.6667, 0.8333, 0.3905], ["Ga", 0.5, 0.0, 0.3905], ["Ga", 0.6667, 0.3333, 0.3905], ["Ga", 0.8333, 0.6667, 0.3905], ["Ga", 0.8333, 0.1667, 0.3905], ["N", 0.1667, 0.6667, 0.3764], ["N", 0.3333, 1.0, 0.3764], ["N", 0.1667, 0.1667, 0.3764], ["N", 0.3333, 0.5, 0.3764], ["N", 0.5, 0.8333, 0.3764], ["N", 0.5, 0.3333, 0.3764], ["N", 0.6667, 0.6667, 0.3764], ["N", 0.8333, 1.0, 0.3764], ["N", 0.6667, 0.1667, 0.3764], ["N", 0.8333, 0.5, 0.3764], ["N", 0.0, 0.8333, 0.3764], ["N", 1.0, 0.3333, 0.3764], ["H", 0.3333, 1.0, 0.3538], ["H", 0.1667, 0.1667, 0.3538], ["H", 0.3333, 0.5, 0.3538], ["H", 0.5, 0.8333, 0.3538], ["H", 0.6667, 0.6667, 0.3538], ["H", 0.6667, 0.1667, 0.3538], ["H", 0.8333, 0.5, 0.3538], ["H", 0.0, 0.8333, 0.3538], ["H", 1.0, 0.3333, 0.3538], ["Ga", 0.0007, 0.5044, 0.0019], ["Ga", 0.1616, 0.8306, 0.0013], ["Ga", 1.0, 0.0012, 0.002], ["Ga", 0.1717, 0.3381, 0.0029], ["Ga", 0.3331, 0.6679, 0.9995], ["Ga", 0.3349, 0.1667, 0.0023], ["Ga", 0.5001, 0.5027, 0.9989], ["Ga", 0.6649, 0.8343, 0.9999], ["Ga", 0.498, 0.9994, 0.9997], ["Ga", 0.6656, 0.3328, 0.9985], ["Ga", 0.8321, 0.6645, 0.9999], ["Ga", 0.8393, 0.1753, 0.9974], ["N", 0.1686, 0.6688, 0.015], ["N", 0.3307, 0.9978, 0.015], ["N", 0.1669, 0.1677, 0.015], ["N", 0.3371, 0.5039, 0.0149], ["N", 0.4998, 0.8346, 0.014], ["N", 0.5004, 0.3355, 0.0138], ["N", 0.6674, 0.6683, 0.0139], ["N", 0.8328, 0.0049, 0.0129], ["N", 0.6686, 0.1673, 0.0125], ["N", 0.8309, 0.4987, 0.0143], ["N", 0.9961, 0.8328, 0.0147], ["N", 0.0027, 0.3371, 0.0145], ["Ga", 0.1677, 0.6671, 0.0577], ["Ga", 0.3333, 0.9993, 0.0577], ["Ga", 0.1669, 0.1667, 0.0581], ["Ga", 0.3349, 0.5013, 0.0576], ["Ga", 0.5, 0.8335, 0.0571], ["Ga", 0.5008, 0.3345, 0.0571], ["Ga", 0.6668, 0.6668, 0.057], ["Ga", 0.8326, 0.0011, 0.0569], ["Ga", 0.6673, 0.167, 0.0564], ["Ga", 0.8326, 0.4997, 0.0574], ["Ga", 0.9993, 0.8328, 0.0578], ["Ga", 0.9998, 0.3333, 0.0576], ["N", 0.0, 0.5, 0.0716], ["N", 0.1667, 0.8333, 0.0716], ["N", 0.0, 0.0, 0.0716], ["N", 0.1667, 0.3333, 0.0716], ["N", 0.3333, 0.6667, 0.0716], ["N", 0.3333, 0.1667, 0.0716], ["N", 0.5, 0.5, 0.0716], ["N", 0.6667, 0.8333, 0.0716], ["N", 0.5, 0.0, 0.0716], ["N", 0.6667, 0.3333, 0.0716], ["N", 0.8333, 0.6667, 0.0716], ["N", 0.8333, 0.1667, 0.0716], ["Ga", 0.0, 0.5, 0.1148], ["Ga", 0.1667, 0.8333, 0.1148], ["Ga", 0.0, 0.0, 0.1148], ["Ga", 0.1667, 0.3333, 0.1148], ["Ga", 0.3333, 0.6667, 0.1148], ["Ga", 0.3333, 0.1667, 0.1148], ["Ga", 0.5, 0.5, 0.1148], ["Ga", 0.6667, 0.8333, 0.1148], ["Ga", 0.5, 0.0, 0.1148], ["Ga", 0.6667, 0.3333, 0.1148], ["Ga", 0.8333, 0.6667, 0.1148], ["Ga", 0.8333, 0.1667, 0.1148], ["N", 0.1667, 0.6667, 0.129], ["N", 0.3333, 1.0, 0.129], ["N", 0.1667, 0.1667, 0.129], ["N", 0.3333, 0.5, 0.129], ["N", 0.5, 0.8333, 0.129], ["N", 0.5, 0.3333, 0.129], ["N", 0.6667, 0.6667, 0.129], ["N", 0.8333, 1.0, 0.129], ["N", 0.6667, 0.1667, 0.129], ["N", 0.8333, 0.5, 0.129], ["N", 0.0, 0.8333, 0.129], ["N", 1.0, 0.3333, 0.129], ["Ga", 0.1667, 0.6667, 0.1722], ["Ga", 0.3333, 1.0, 0.1722], ["Ga", 0.1667, 0.1667, 0.1722], ["Ga", 0.3333, 0.5, 0.1722], ["Ga", 0.5, 0.8333, 0.1722], ["Ga", 0.5, 0.3333, 0.1722], ["Ga", 0.6667, 0.6667, 0.1722], ["Ga", 0.8333, 1.0, 0.1722], ["Ga", 0.6667, 0.1667, 0.1722], ["Ga", 0.8333, 0.5, 0.1722], ["Ga", 0.0, 0.8333, 0.1722], ["Ga", 1.0, 0.3333, 0.1722], ["N", 0.0, 0.5, 0.1864], ["N", 0.1667, 0.8333, 0.1864], ["N", 0.0, 0.0, 0.1864], ["N", 0.1667, 0.3333, 0.1864], ["N", 0.3333, 0.6667, 0.1864], ["N", 0.3333, 0.1667, 0.1864], ["N", 0.5, 0.5, 0.1864], ["N", 0.6667, 0.8333, 0.1864], ["N", 0.5, 0.0, 0.1864], ["N", 0.6667, 0.3333, 0.1864], ["N", 0.8333, 0.6667, 0.1864], ["N", 0.8333, 0.1667, 0.1864], ["Ga", 0.0, 0.5, 0.2296], ["Ga", 0.1667, 0.8333, 0.2296], ["Ga", 0.0, 0.0, 0.2296], ["Ga", 0.1667, 0.3333, 0.2296], ["Ga", 0.3333, 0.6667, 0.2296], ["Ga", 0.3333, 0.1667, 0.2296], ["Ga", 0.5, 0.5, 0.2296], ["Ga", 0.6667, 0.8333, 0.2296], ["Ga", 0.5, 0.0, 0.2296], ["Ga", 0.6667, 0.3333, 0.2296], ["Ga", 0.8333, 0.6667, 0.2296], ["Ga", 0.8333, 0.1667, 0.2296], ["N", 0.1667, 0.6667, 0.2438], ["N", 0.3333, 1.0, 0.2438], ["N", 0.1667, 0.1667, 0.2438], ["N", 0.3333, 0.5, 0.2438], ["N", 0.5, 0.8333, 0.2438], ["N", 0.5, 0.3333, 0.2438], ["N", 0.6667, 0.6667, 0.2438], ["N", 0.8333, 1.0, 0.2438], ["N", 0.6667, 0.1667, 0.2438], ["N", 0.8333, 0.5, 0.2438], ["N", 0.0, 0.8333, 0.2438], ["N", 1.0, 0.3333, 0.2438], ["H", 0.3333, 1.0, 0.2663], ["H", 0.1667, 0.1667, 0.2663], ["H", 0.3333, 0.5, 0.2663], ["H", 0.5, 0.8333, 0.2663], ["H", 0.6667, 0.6667, 0.2663], ["H", 0.6667, 0.1667, 0.2663], ["H", 0.8333, 0.5, 0.2663], ["H", 0.0, 0.8333, 0.2663], ["H", 1.0, 0.3333, 0.2663], ["O", 0.1834, 0.3392, 0.9614], ["Zr", 0.6328, 0.4647, 0.9313], ["O", 0.1174, 0.0744, 0.7464], ["Ba", 0.6906, 0.1033, 0.9132], ["O", 0.5623, 0.568, 0.7728], ["O", 0.8368, 0.6621, 0.9584], ["O", 0.7297, 0.9018, 0.7715], ["Ba", 0.0317, 0.8388, 0.7016], ["O", 0.7353, 0.555, 0.7319], ["O", 0.0742, 0.2381, 0.9078], ["Zr", 0.1853, 0.6477, 0.6814], ["O", 0.4948, 0.9507, 0.7953], ["O", 0.0724, 0.6132, 0.722], ["O", 0.2185, 0.0784, 0.9065], ["O", 0.6683, 0.6674, 0.9121], ["O", 0.489, 0.3382, 0.7135], ["O", 0.3412, 0.6576, 0.9594], ["Zr", 0.4416, 0.4731, 0.868], ["O", 0.4761, 0.4845, 0.6606], ["Zr", 0.8327, 0.0208, 0.6837], ["Ba", 0.8559, 0.3429, 0.701], ["Ba", 0.9342, 0.5658, 0.7757], ["O", 0.4894, 0.7823, 0.7468], ["O", 0.8106, 0.1589, 0.7682], ["O", 0.645, 0.3361, 0.6666], ["Zr", 0.2824, 0.8524, 0.8085], ["O", 0.8504, 0.972, 0.9049], ["Zr", 0.6999, 0.7296, 0.7473], ["Zr", 0.5585, 0.3977, 0.7568], ["O", 0.3268, 0.7406, 0.8434], ["Zr", 0.799, 0.683, 0.874], ["Zr", 0.9983, 0.0683, 0.8734], ["O", 0.8392, 0.1761, 0.6601], ["O", 0.7963, 0.5479, 0.8451], ["O", 0.315, 0.4434, 0.834], ["Zr", 0.0467, 0.3787, 0.9369], ["Ba", 0.5057, 0.7145, 0.8091], ["O", 0.3575, 0.5362, 0.8994], ["O", 0.0705, 0.7488, 0.8173], ["O", 0.8772, 0.2213, 0.9568], ["O", 0.193, 0.1574, 0.8518], ["O", 0.8915, 0.7827, 0.774], ["Zr", 0.2999, 0.068, 0.7543], ["O", 0.8484, 0.8978, 0.7201], ["O", 0.9026, 0.1478, 0.8528], ["O", 0.0127, 0.5193, 0.9612], ["Zr", 0.632, 0.5182, 0.6868], ["O", 0.0325, 0.4798, 0.6602], ["O", 0.6695, 0.3672, 0.7867], ["O", 0.5907, 0.6654, 0.7083], ["Zr", 0.8353, 0.8377, 0.9359], ["O", 0.9581, 0.1758, 0.7155], ["Zr", 0.2359, 0.2548, 0.8113], ["O", 0.47, 0.9941, 0.9597], ["O", 0.0013, 0.0753, 0.7997], ["O", 0.4619, 0.3168, 0.8385], ["O", 0.313, 0.1454, 0.9614], ["Zr", 0.3064, 0.9753, 0.9381], ["O", 0.36, 0.2722, 0.7747], ["O", 0.8591, 0.3481, 0.822], ["Zr", 0.3618, 0.8482, 0.8804], ["O", 0.0331, 0.4959, 0.9055], ["Zr", 0.4559, 0.143, 0.6871], ["O", 0.0995, 0.3328, 0.802], ["O", 0.9201, 0.8744, 0.8499], ["O", 0.1395, 0.8193, 0.9604], ["O", 0.2056, 0.7843, 0.9085], ["Zr", 0.9028, 0.2014, 0.8091], ["Zr", 0.0031, 0.6488, 0.9274], ["O", 0.151, 0.7868, 0.6596], ["O", 0.2488, 0.8663, 0.7614], ["O", 0.3285, 0.9724, 0.8495], ["O", 0.4951, 0.0222, 0.6617], ["Zr", 0.2725, 0.6936, 0.7445], ["O", 0.8068, 0.6443, 0.6639], ["O", 0.6018, 0.2091, 0.8627], ["O", 0.6671, 0.8279, 0.9586], ["O", 0.2378, 0.6557, 0.7884], ["O", 0.3372, 0.1765, 0.6597], ["O", 0.0033, 0.0067, 0.9599], ["O", 0.6104, 0.6417, 0.8552], ["Zr", 0.3911, 0.1556, 0.8703], ["O", 0.9558, 0.7946, 0.9069], ["O", 0.2824, 0.5645, 0.7124], ["O", 0.6554, 0.3395, 0.9582], ["Ba", 0.2366, 0.2971, 0.697], ["O", 0.4818, 0.3525, 0.8988], ["Zr", 0.503, 0.787, 0.6949], ["Zr", 0.1639, 0.1676, 0.9381], ["Zr", 0.0092, 0.8901, 0.8081], ["O", 0.3434, 0.8234, 0.7066], ["O", 0.5114, 0.8362, 0.903], ["Zr", 0.9307, 0.0525, 0.7512], ["O", 0.2795, 0.049, 0.7105], ["O", 0.9905, 0.0116, 0.6625], ["O", 0.8065, 0.5313, 0.9054], ["O", 0.3628, 0.685, 0.6588], ["O", 0.219, 0.0212, 0.8002], ["O", 0.4362, 0.0418, 0.9023], ["O", 0.5127, 0.5184, 0.958], ["Ba", 0.1077, 0.4999, 0.8488], ["Zr", 0.6773, 0.3539, 0.8317], ["O", 0.6633, 0.8571, 0.6616], ["Zr", 0.6006, 0.003, 0.7565], ["Zr", 0.4807, 0.6751, 0.9307], ["O", 0.5156, 0.1317, 0.7432], ["O", 0.6551, 0.9873, 0.7116]]}, "structure_after_r2scan": {"lattice_angstrom": [[9.567, 5.524, 0.0], [-9.567, 5.524, 0.0], [0.0, 0.0, 45.242]], "sites_fractional": [["Ga", 0.0026, 0.4982, 0.6204], ["Ga", 0.1656, 0.8294, 0.6203], ["Ga", 0.9979, 0.9988, 0.6217], ["Ga", 0.1649, 0.3333, 0.6115], ["Ga", 0.3389, 0.6715, 0.6183], ["Ga", 0.3355, 0.1671, 0.6197], ["Ga", 0.4981, 0.4977, 0.6204], ["Ga", 0.6647, 0.8339, 0.6208], ["Ga", 0.4993, 0.0022, 0.6213], ["Ga", 0.6649, 0.3331, 0.6239], ["Ga", 0.8319, 0.665, 0.6229], ["Ga", 0.8305, 0.166, 0.6198], ["N", 0.1679, 0.6638, 0.6051], ["N", 0.3303, 0.9978, 0.606], ["N", 0.1657, 0.1651, 0.6061], ["N", 0.3336, 0.5005, 0.6052], ["N", 0.5029, 0.8387, 0.6054], ["N", 0.5024, 0.334, 0.6059], ["N", 0.6656, 0.6668, 0.6069], ["N", 0.8329, 0.9996, 0.6061], ["N", 0.666, 0.17, 0.6067], ["N", 0.8339, 0.4984, 0.608], ["N", 0.9979, 0.8321, 0.6073], ["N", 0.9973, 0.3309, 0.6046], ["Ga", 0.1666, 0.6664, 0.5627], ["Ga", 0.3332, 0.999, 0.5632], ["Ga", 0.1664, 0.1638, 0.5622], ["Ga", 0.3357, 0.5021, 0.5617], ["Ga", 0.5015, 0.8354, 0.5627], ["Ga", 0.5015, 0.3336, 0.5632], ["Ga", 0.6674, 0.6674, 0.5637], ["Ga", 0.8331, 0.9997, 0.5633], ["Ga", 0.6659, 0.1676, 0.5636], ["Ga", 0.8324, 0.4995, 0.5642], ["Ga", 0.9992, 0.8325, 0.5638], ["Ga", 0.9974, 0.3331, 0.5616], ["N", 0.0, 0.5, 0.5486], ["N", 0.1667, 0.8333, 0.5486], ["N", 0.0, 0.0, 0.5486], ["N", 0.1667, 0.3333, 0.5486], ["N", 0.3333, 0.6667, 0.5486], ["N", 0.3333, 0.1667, 0.5486], ["N", 0.5, 0.5, 0.5486], ["N", 0.6667, 0.8333, 0.5486], ["N", 0.5, 0.0, 0.5486], ["N", 0.6667, 0.3333, 0.5486], ["N", 0.8333, 0.6667, 0.5486], ["N", 0.8333, 0.1667, 0.5486], ["Ga", 0.0, 0.5, 0.5054], ["Ga", 0.1667, 0.8333, 0.5054], ["Ga", 0.0, 0.0, 0.5054], ["Ga", 0.1667, 0.3333, 0.5054], ["Ga", 0.3333, 0.6667, 0.5054], ["Ga", 0.3333, 0.1667, 0.5054], ["Ga", 0.5, 0.5, 0.5054], ["Ga", 0.6667, 0.8333, 0.5054], ["Ga", 0.5, 0.0, 0.5054], ["Ga", 0.6667, 0.3333, 0.5054], ["Ga", 0.8333, 0.6667, 0.5054], ["Ga", 0.8333, 0.1667, 0.5054], ["N", 0.1667, 0.6667, 0.4912], ["N", 0.3333, 1.0, 0.4912], ["N", 0.1667, 0.1667, 0.4912], ["N", 0.3333, 0.5, 0.4912], ["N", 0.5, 0.8333, 0.4912], ["N", 0.5, 0.3333, 0.4912], ["N", 0.6667, 0.6667, 0.4912], ["N", 0.8333, 1.0, 0.4912], ["N", 0.6667, 0.1667, 0.4912], ["N", 0.8333, 0.5, 0.4912], ["N", 0.0, 0.8333, 0.4912], ["N", 1.0, 0.3333, 0.4912], ["Ga", 0.1667, 0.6667, 0.4479], ["Ga", 0.3333, 1.0, 0.4479], ["Ga", 0.1667, 0.1667, 0.4479], ["Ga", 0.3333, 0.5, 0.4479], ["Ga", 0.5, 0.8333, 0.4479], ["Ga", 0.5, 0.3333, 0.4479], ["Ga", 0.6667, 0.6667, 0.4479], ["Ga", 0.8333, 1.0, 0.4479], ["Ga", 0.6667, 0.1667, 0.4479], ["Ga", 0.8333, 0.5, 0.4479], ["Ga", 0.0, 0.8333, 0.4479], ["Ga", 1.0, 0.3333, 0.4479], ["N", 0.0, 0.5, 0.4338], ["N", 0.1667, 0.8333, 0.4338], ["N", 0.0, 0.0, 0.4338], ["N", 0.1667, 0.3333, 0.4338], ["N", 0.3333, 0.6667, 0.4338], ["N", 0.3333, 0.1667, 0.4338], ["N", 0.5, 0.5, 0.4338], ["N", 0.6667, 0.8333, 0.4338], ["N", 0.5, 0.0, 0.4338], ["N", 0.6667, 0.3333, 0.4338], ["N", 0.8333, 0.6667, 0.4338], ["N", 0.8333, 0.1667, 0.4338], ["Ga", 0.0, 0.5, 0.3905], ["Ga", 0.1667, 0.8333, 0.3905], ["Ga", 0.0, 0.0, 0.3905], ["Ga", 0.1667, 0.3333, 0.3905], ["Ga", 0.3333, 0.6667, 0.3905], ["Ga", 0.3333, 0.1667, 0.3905], ["Ga", 0.5, 0.5, 0.3905], ["Ga", 0.6667, 0.8333, 0.3905], ["Ga", 0.5, 0.0, 0.3905], ["Ga", 0.6667, 0.3333, 0.3905], ["Ga", 0.8333, 0.6667, 0.3905], ["Ga", 0.8333, 0.1667, 0.3905], ["N", 0.1667, 0.6667, 0.3764], ["N", 0.3333, 1.0, 0.3764], ["N", 0.1667, 0.1667, 0.3764], ["N", 0.3333, 0.5, 0.3764], ["N", 0.5, 0.8333, 0.3764], ["N", 0.5, 0.3333, 0.3764], ["N", 0.6667, 0.6667, 0.3764], ["N", 0.8333, 1.0, 0.3764], ["N", 0.6667, 0.1667, 0.3764], ["N", 0.8333, 0.5, 0.3764], ["N", 0.0, 0.8333, 0.3764], ["N", 1.0, 0.3333, 0.3764], ["H", 0.3333, 1.0, 0.3538], ["H", 0.1667, 0.1667, 0.3538], ["H", 0.3333, 0.5, 0.3538], ["H", 0.5, 0.8333, 0.3538], ["H", 0.6667, 0.6667, 0.3538], ["H", 0.6667, 0.1667, 0.3538], ["H", 0.8333, 0.5, 0.3538], ["H", 0.0, 0.8333, 0.3538], ["H", 1.0, 0.3333, 0.3538], ["Ga", 0.0011, 0.5037, 0.0018], ["Ga", 0.1622, 0.83, 0.001], ["Ga", 0.9995, 0.9999, 0.0019], ["Ga", 0.1717, 0.3372, 0.0027], ["Ga", 0.3335, 0.6669, 0.9991], ["Ga", 0.3347, 0.1655, 0.0022], ["Ga", 0.5005, 0.5017, 0.9986], ["Ga", 0.6647, 0.833, 0.9995], ["Ga", 0.4981, 0.9986, 0.9995], ["Ga", 0.666, 0.3321, 0.9985], ["Ga", 0.8323, 0.6632, 0.9996], ["Ga", 0.8383, 0.1737, 0.9974], ["N", 0.1692, 0.6682, 0.0148], ["N", 0.331, 0.9971, 0.0149], ["N", 0.1666, 0.1666, 0.0149], ["N", 0.3374, 0.503, 0.0147], ["N", 0.5002, 0.8337, 0.0138], ["N", 0.5005, 0.3347, 0.0138], ["N", 0.6676, 0.6674, 0.0138], ["N", 0.8325, 0.0035, 0.0129], ["N", 0.6682, 0.1664, 0.0126], ["N", 0.8316, 0.4982, 0.0143], ["N", 0.9965, 0.8319, 0.0146], ["N", 0.0026, 0.336, 0.0144], ["Ga", 0.1678, 0.6671, 0.0576], ["Ga", 0.3332, 0.9992, 0.0576], ["Ga", 0.1668, 0.1666, 0.058], ["Ga", 0.3349, 0.5013, 0.0575], ["Ga", 0.4999, 0.8334, 0.0569], ["Ga", 0.5008, 0.3345, 0.057], ["Ga", 0.6668, 0.6667, 0.0569], ["Ga", 0.8325, 0.0008, 0.0568], ["Ga", 0.6671, 0.1668, 0.0564], ["Ga", 0.8326, 0.4997, 0.0573], ["Ga", 0.9993, 0.8326, 0.0576], ["Ga", 0.9997, 0.3332, 0.0575], ["N", 0.0, 0.5, 0.0716], ["N", 0.1667, 0.8333, 0.0716], ["N", 0.0, 0.0, 0.0716], ["N", 0.1667, 0.3333, 0.0716], ["N", 0.3333, 0.6667, 0.0716], ["N", 0.3333, 0.1667, 0.0716], ["N", 0.5, 0.5, 0.0716], ["N", 0.6667, 0.8333, 0.0716], ["N", 0.5, 0.0, 0.0716], ["N", 0.6667, 0.3333, 0.0716], ["N", 0.8333, 0.6667, 0.0716], ["N", 0.8333, 0.1667, 0.0716], ["Ga", 0.0, 0.5, 0.1148], ["Ga", 0.1667, 0.8333, 0.1148], ["Ga", 0.0, 0.0, 0.1148], ["Ga", 0.1667, 0.3333, 0.1148], ["Ga", 0.3333, 0.6667, 0.1148], ["Ga", 0.3333, 0.1667, 0.1148], ["Ga", 0.5, 0.5, 0.1148], ["Ga", 0.6667, 0.8333, 0.1148], ["Ga", 0.5, 0.0, 0.1148], ["Ga", 0.6667, 0.3333, 0.1148], ["Ga", 0.8333, 0.6667, 0.1148], ["Ga", 0.8333, 0.1667, 0.1148], ["N", 0.1667, 0.6667, 0.129], ["N", 0.3333, 1.0, 0.129], ["N", 0.1667, 0.1667, 0.129], ["N", 0.3333, 0.5, 0.129], ["N", 0.5, 0.8333, 0.129], ["N", 0.5, 0.3333, 0.129], ["N", 0.6667, 0.6667, 0.129], ["N", 0.8333, 1.0, 0.129], ["N", 0.6667, 0.1667, 0.129], ["N", 0.8333, 0.5, 0.129], ["N", 0.0, 0.8333, 0.129], ["N", 1.0, 0.3333, 0.129], ["Ga", 0.1667, 0.6667, 0.1722], ["Ga", 0.3333, 1.0, 0.1722], ["Ga", 0.1667, 0.1667, 0.1722], ["Ga", 0.3333, 0.5, 0.1722], ["Ga", 0.5, 0.8333, 0.1722], ["Ga", 0.5, 0.3333, 0.1722], ["Ga", 0.6667, 0.6667, 0.1722], ["Ga", 0.8333, 1.0, 0.1722], ["Ga", 0.6667, 0.1667, 0.1722], ["Ga", 0.8333, 0.5, 0.1722], ["Ga", 0.0, 0.8333, 0.1722], ["Ga", 1.0, 0.3333, 0.1722], ["N", 0.0, 0.5, 0.1864], ["N", 0.1667, 0.8333, 0.1864], ["N", 0.0, 0.0, 0.1864], ["N", 0.1667, 0.3333, 0.1864], ["N", 0.3333, 0.6667, 0.1864], ["N", 0.3333, 0.1667, 0.1864], ["N", 0.5, 0.5, 0.1864], ["N", 0.6667, 0.8333, 0.1864], ["N", 0.5, 0.0, 0.1864], ["N", 0.6667, 0.3333, 0.1864], ["N", 0.8333, 0.6667, 0.1864], ["N", 0.8333, 0.1667, 0.1864], ["Ga", 0.0, 0.5, 0.2296], ["Ga", 0.1667, 0.8333, 0.2296], ["Ga", 0.0, 0.0, 0.2296], ["Ga", 0.1667, 0.3333, 0.2296], ["Ga", 0.3333, 0.6667, 0.2296], ["Ga", 0.3333, 0.1667, 0.2296], ["Ga", 0.5, 0.5, 0.2296], ["Ga", 0.6667, 0.8333, 0.2296], ["Ga", 0.5, 0.0, 0.2296], ["Ga", 0.6667, 0.3333, 0.2296], ["Ga", 0.8333, 0.6667, 0.2296], ["Ga", 0.8333, 0.1667, 0.2296], ["N", 0.1667, 0.6667, 0.2438], ["N", 0.3333, 1.0, 0.2438], ["N", 0.1667, 0.1667, 0.2438], ["N", 0.3333, 0.5, 0.2438], ["N", 0.5, 0.8333, 0.2438], ["N", 0.5, 0.3333, 0.2438], ["N", 0.6667, 0.6667, 0.2438], ["N", 0.8333, 1.0, 0.2438], ["N", 0.6667, 0.1667, 0.2438], ["N", 0.8333, 0.5, 0.2438], ["N", 0.0, 0.8333, 0.2438], ["N", 1.0, 0.3333, 0.2438], ["H", 0.3333, 1.0, 0.2663], ["H", 0.1667, 0.1667, 0.2663], ["H", 0.3333, 0.5, 0.2663], ["H", 0.5, 0.8333, 0.2663], ["H", 0.6667, 0.6667, 0.2663], ["H", 0.6667, 0.1667, 0.2663], ["H", 0.8333, 0.5, 0.2663], ["H", 0.0, 0.8333, 0.2663], ["H", 1.0, 0.3333, 0.2663], ["O", 0.1818, 0.3363, 0.9613], ["Zr", 0.6364, 0.4636, 0.9312], ["O", 0.1215, 0.0764, 0.7459], ["Ba", 0.6909, 0.0965, 0.9128], ["O", 0.5675, 0.5645, 0.772], ["O", 0.8364, 0.659, 0.9583], ["O", 0.7305, 0.8975, 0.7705], ["Ba", 0.0355, 0.838, 0.7023], ["O", 0.7406, 0.5515, 0.7311], ["O", 0.0715, 0.2326, 0.9079], ["Zr", 0.1858, 0.6464, 0.6813], ["O", 0.494, 0.9483, 0.7943], ["O", 0.0743, 0.609, 0.7216], ["O", 0.2202, 0.0783, 0.9066], ["O", 0.6688, 0.6642, 0.9119], ["O", 0.4935, 0.3376, 0.7128], ["O", 0.3417, 0.6559, 0.9591], ["Zr", 0.4481, 0.4703, 0.8675], ["O", 0.4799, 0.4852, 0.6604], ["Zr", 0.8326, 0.0177, 0.6837], ["Ba", 0.8564, 0.3406, 0.7015], ["Ba", 0.9398, 0.564, 0.7767], ["O", 0.4888, 0.7815, 0.7464], ["O", 0.8137, 0.156, 0.7682], ["O", 0.6481, 0.3358, 0.6659], ["Zr", 0.2839, 0.8508, 0.8085], ["O", 0.8495, 0.9649, 0.9042], ["Zr", 0.7063, 0.7265, 0.7471], ["Zr", 0.5643, 0.3935, 0.7564], ["O", 0.328, 0.7382, 0.843], ["Zr", 0.8022, 0.6824, 0.8736], ["Zr", 0.002, 0.0661, 0.8737], ["O", 0.8407, 0.174, 0.66], ["O", 0.7993, 0.5464, 0.845], ["O", 0.3232, 0.4419, 0.8334], ["Zr", 0.0429, 0.3733, 0.9372], ["Ba", 0.5041, 0.7083, 0.8082], ["O", 0.3602, 0.5303, 0.8988], ["O", 0.0729, 0.7487, 0.817], ["O", 0.8735, 0.2157, 0.9569], ["O", 0.1967, 0.1557, 0.8517], ["O", 0.8972, 0.7833, 0.7734], ["Zr", 0.3026, 0.066, 0.7542], ["O", 0.8517, 0.8963, 0.7196], ["O", 0.9065, 0.144, 0.8523], ["O", 0.0135, 0.5167, 0.9611], ["Zr", 0.6357, 0.5181, 0.6866], ["O", 0.0328, 0.4788, 0.6599], ["O", 0.6755, 0.3665, 0.7868], ["O", 0.595, 0.6638, 0.7083], ["Zr", 0.8351, 0.8339, 0.9359], ["O", 0.9594, 0.174, 0.7153], ["Zr", 0.2428, 0.2512, 0.8109], ["O", 0.4707, 0.9924, 0.9595], ["O", 0.001, 0.0707, 0.7989], ["O", 0.4665, 0.3129, 0.8379], ["O", 0.3124, 0.1423, 0.9614], ["Zr", 0.3077, 0.974, 0.9378], ["O", 0.3652, 0.2709, 0.7739], ["O", 0.8677, 0.35, 0.8215], ["Zr", 0.3622, 0.8456, 0.88], ["O", 0.0341, 0.492, 0.9056], ["Zr", 0.4576, 0.1439, 0.6868], ["O", 0.1072, 0.3293, 0.8016], ["O", 0.924, 0.8725, 0.8499], ["O", 0.1415, 0.8185, 0.9602], ["O", 0.2054, 0.7816, 0.908], ["Zr", 0.9099, 0.2013, 0.8089], ["Zr", 0.0055, 0.6467, 0.9272], ["O", 0.1505, 0.7852, 0.6594], ["O", 0.2456, 0.8627, 0.761], ["O", 0.3305, 0.9703, 0.8491], ["O", 0.4968, 0.024, 0.661], ["Zr", 0.2737, 0.6932, 0.7444], ["O", 0.8085, 0.6441, 0.6633], ["O", 0.6049, 0.2025, 0.862], ["O", 0.6665, 0.8247, 0.9583], ["O", 0.2391, 0.6539, 0.788], ["O", 0.3375, 0.1765, 0.6597], ["O", 0.001, 0.003, 0.9598], ["O", 0.6143, 0.6402, 0.8546], ["Zr", 0.3955, 0.1537, 0.87], ["O", 0.9578, 0.7929, 0.9071], ["O", 0.2891, 0.5672, 0.7118], ["O", 0.6576, 0.3385, 0.9583], ["Ba", 0.2397, 0.2981, 0.6987], ["O", 0.49, 0.351, 0.8983], ["Zr", 0.5016, 0.7818, 0.6952], ["Zr", 0.1629, 0.1641, 0.9383], ["Zr", 0.0115, 0.8891, 0.8081], ["O", 0.3437, 0.8221, 0.706], ["O", 0.5098, 0.8302, 0.9028], ["Zr", 0.9333, 0.0502, 0.7511], ["O", 0.2825, 0.0482, 0.7104], ["O", 0.9889, 0.0073, 0.6622], ["O", 0.8096, 0.5303, 0.9053], ["O", 0.3623, 0.6821, 0.6586], ["O", 0.222, 0.0224, 0.8], ["O", 0.4373, 0.0385, 0.9021], ["O", 0.5125, 0.5147, 0.9577], ["Ba", 0.1151, 0.4936, 0.8496], ["Zr", 0.6838, 0.3511, 0.8318], ["O", 0.6628, 0.8548, 0.6615], ["Zr", 0.6044, 0.0021, 0.7563], ["Zr", 0.48, 0.6698, 0.9304], ["O", 0.5194, 0.1331, 0.7431], ["O", 0.6554, 0.9852, 0.7113]]}, "definitions": "The barrier for holes is the channel's valence edge less the insulator's, and that for electrons is the insulator's conduction edge less the channel's. By our own rule, the glass's valence edge passes over one filled level for every 20 anions, which in oxides usually puts it 0.2 to 0.7 eV under the highest, and with nitrogen can put it further. Its conduction edge passes over up to as many empty levels that are spread over fewer than ten atoms.", "run_times": ["r²SCAN and HSE06 on the channel's crystal (4 atoms): 11 s on 16 vCPUs (Intel Xeon).", "melt, quench and vibrations of the glass with PET-MAD, 6 runs (98 atoms): 1,676 to 2,927 s each on 4 vCPUs (AMD EPYC).", "r²SCAN relaxation of the glass in the DFT code, 6 runs (98 atoms): 143 to 767 s each on 16 vCPUs (AMD EPYC, Intel Xeon).", "levels of the glass in the DFT code, once with HSE06 and twice with dielectric-dependent PBE0, 6 runs (98 atoms): 213 to 556 s each on 16 vCPUs (AMD EPYC, Intel Xeon).", "melt and quench of the insulator on the channel with PET-MAD, 10 runs (275 atoms): 570 to 2,862 s each on 16 vCPUs (AMD EPYC, Intel Xeon).", "r²SCAN relaxation of the stack in the DFT code, 10 runs (365 atoms): 287 to 977 s each on 16 vCPUs (AMD EPYC, Intel Xeon)."]}